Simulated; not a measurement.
{"formula": "Gd4NiO4Se4", "space_group": "C2/m", "property": "magnetic ground state among collinear orders", "method": {"name": "r²SCAN", "program": "dft", "known_error": "On insulators without a U in our tests, it told rightly whether a magnet has a net moment or is an antiferromagnet in 124 of 135, missed measured ordered moments by 0.4 μB on average, and gave an order to 9 of 22 that really have none. Its competing phases and elements may have used any of our builds. Put on one zero, their energies agreed within 0.13 meV per atom in nine of ten, but about one magnetic run in fifty ended in another state."}, "notes": ["The moments are spins alone, and a site's is that within a sphere whose radius is about 0.4 of its atom's shortest bond.", "A label such as Gd1 counts that element's sites, in the structure's order."], "caution": "Some of these results are doubtful; see the notes after them.", "structure": {"cell": {"a": 13.308, "b": 3.857, "c": 11.651, "beta": 125.49}, "sites": [["Gd", "4i", 0.2188, 0, 0.3526], ["Gd", "4i", 0.447, 0, 0.2096], ["Ni", "2a", 0, 0, 0], ["O", "4i", 0.012, 0, 0.1812], ["O", "4i", 0.3456, 0, 0.6011], ["Se", "4i", 0.0928, 0, 0.6182], ["Se", "4i", 0.3312, 0, 0.903]], "relaxed_in": "r²SCAN", "starting_structure": "a calculated one from the Open Quantum Materials Database"}, "values": {"magnetic_order": "antiferromagnetic", "kind_of_order_is_decided_in_this_method": true, "net_moment_μB_per_formula_unit": 0.0, "site_moments_μB": {"Gd1": [6.85, -6.85], "Gd2": [6.83, -6.83], "Ni": [1.44, -1.44], "O1": [0.04, -0.04], "Se2": [0.09, -0.09]}, "list_of_orders": [{"order": "the ground state's order (spins opposed in none of the Ni–Ni pairs at 3.86 Å, all at 6.93 Å, all of the Gd1–Gd2 pairs at 3.55 Å, none of the Gd1–Gd1 pairs at 3.59 Å and none of the Gd1–Ni pairs at 3.39 Å)", "energy_meV_per_magnetic_atom": -6.2}, {"order": "spins opposed in none of the Ni–Ni pairs at 3.86 Å, none at 6.93 Å, all of the Gd1–Gd2 pairs at 3.55 Å, all of the Gd1–Gd1 pairs at 3.59 Å and all of the Gd1–Ni pairs at 3.39 Å", "energy_meV_per_magnetic_atom": -6.1}, {"order": "spins opposed in none of the Ni–Ni pairs at 3.86 Å, none at 6.93 Å, all of the Gd1–Gd2 pairs at 3.55 Å, all of the Gd1–Gd1 pairs at 3.59 Å and none of the Gd1–Ni pairs at 3.39 Å", "energy_meV_per_magnetic_atom": -6.0}, {"order": "spins opposed in all of the Ni–Ni pairs at 3.86 Å, half at 6.93 Å, half of the Gd1–Gd2 pairs at 3.55 Å, half of the Gd1–Gd1 pairs at 3.59 Å and all of the Gd1–Ni pairs at 3.39 Å", "energy_meV_per_magnetic_atom": -5.5}, {"order": "Gd opposed to Ni (spins opposed in none of the Ni–Ni pairs at 3.86 Å, none at 6.93 Å, none of the Gd1–Gd2 pairs at 3.55 Å, none of the Gd1–Gd1 pairs at 3.59 Å and all of the Gd1–Ni pairs at 3.39 Å)", "energy_meV_per_magnetic_atom": -1.7}, {"order": "parallel spins", "energy_meV_per_magnetic_atom": 0}]}, "ground_state": {"method": "r²SCAN", "program": "dft", "energy_above_hull_meV_per_atom": 96}, "notes_on_the_results": {"notes": ["By their coarse meshes of k-points, the list's energies can be several meV off.", "Ni spins are parallel out to 3.86 Å, and opposed in all of the Ni–Ni pairs at 6.93 Å and in none at 7.71 Å. Gd spins are opposed in all of the Gd1–Gd2 pairs at 3.55 Å and in none of the Gd1–Gd1 pairs at 3.59 Å.", "This is the lowest state found from 35 collinear starts. The list's distances and energies, per Gd or Ni atom, are from rougher runs with fewer k-points, on the structure relaxed from parallel spins. With the full k-points, and relaxed only where that promised a gain, this state lies 6.3 meV per Gd or Ni atom below parallel spins. Relaxing this order promised next to no gain, so its structure is the one to which the parallel start relaxed. The list leaves out further states, from −5.7 up.", "Without a U, the gap in r²SCAN of a compound with moments on an open d shell can be several times too narrow."]}}